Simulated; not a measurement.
{"formula": "GaCl3", "space_group": "C2/m", "property": "relaxed structure and ground state", "method": {"name": "r²SCANh", "program": "dft", "in_general": "The crystal is relaxed with density functional theory in a plane-wave PAW code, using r²SCANh, a hybrid of r²SCAN with a tenth of exact exchange, with spin. DFT starts from a learned potential's guess (PET-MAD or PET-OMat) where that lies near the starting structure, and from the starting structure too where the guess goes far. A few collinear magnetic orders are tried wherever a moment survives, and the relaxation keeps the starting symmetry unless such an order lowers it. All this is at 0 K, for perfectly ordered crystals, without zero-point energy, spin–orbit coupling, a Hubbard U or long-range dispersion forces. Here r²SCAN relaxes each crystal first and searches its magnetic orders. r²SCANh then relaxes it again on a coarser k-mesh, and its energy is corrected to the usual mesh by the change that r²SCAN shows between the two. That leaves an error of about 2 meV per atom in an insulator, and up to 20 in a metal. Where both functionals give a crystal no moments and a gap of over 0.15 eV, and r²SCAN shows that the coarser mesh displaces its structure, that is corrected in the same way."}, "structure": {"cell": {"a": 12.362, "b": 6.952, "c": 7.2, "beta": 126.53}, "sites": [["Ga", "4i", 0.1569, 0, 0.2258], ["Cl", "4g", 0, 0.2344, 0], ["Cl", "4i", 0.1962, 0, 0.5556], ["Cl", "4i", 0.3123, 0, 0.1861]], "relaxed_in": "r²SCANh", "starting_structure": "a measured one from the Crystallography Open Database", "before_relaxation": {"space_group": "C2/m", "cell": {"a": 11.948, "b": 6.855, "c": 7.05, "beta": 125.69}, "sites": [["Ga", "4i", 0.1587, 0, 0.23], ["Cl", "4g", 0, 0.2369, 0], ["Cl", "4i", 0.1924, 0, 0.5591], ["Cl", "4i", 0.3213, 0, 0.1953]]}}, "values": {"volume_Å3_per_atom": 31.07, "density_g_per_cm3": 2.35, "formation_energy_eV_per_atom": -1.334, "band_gap_eV": 5.66, "least_direct_gap_eV": 5.68, "magnetic_order": "none"}, "measured": ["Measured at an unlisted temperature: a = 11.948 Å, b = 6.855 Å, c = 7.050 Å and β = 125.69° (Zeitschrift für Kristallographie 219, 88, 2004; COD 8103997). The relaxed volume is 6.0% larger. In the measured cell, the relaxed fractional coordinates put every atom within 0.09 Å of its measured place."], "notes_on_the_results": {"notes": ["Relaxed GaCl₃: space group C2/m, 8 atoms in the primitive cell, 31.07 Å³ per atom, 2.35 g/cm³", "Neighbours: Ga has 4 Cl (1 at 2.10, 1 at 2.12 and 2 at 2.30 Å) [GaCl₄ tetrahedron, angles 90 to 122°]. Cl1 has 2 Ga at 2.30 Å (90° apart). Cl2 has 1 Ga at 2.12 Å. Cl3 has 1 Ga at 2.10 Å. The shortest Ga–Ga distance is 3.26 Å.", "The strongest bonds, judged by their lengths, form separate Ga₂Cl₆ groups, and the shortest contact between those is Cl–Cl at 3.67 Å.", "Formation energy: −1.334 eV per atom, from α-Ga (space group Cmce) and Cl₂ molecules.", "Magnetism: no moments.", "r²SCAN had relaxed the crystal to 31.04 Å³ per atom.", "Band gap (r²SCANh): 5.66 eV, indirect, from a point near k = (0.03, 0, −0.25) to Γ. At their nearest, the two edges' k-points lie 0.26 Å⁻¹ apart. The least direct gap is 5.68 eV, at Γ. On this structure r²SCAN's gap is 4.86 eV, and its least direct gap is 4.88 eV. Here k is in the reciprocal axes of the conventional cell."]}, "run_times": {"this_calculation": ["r²SCAN single point, 3 runs (8 atoms): from 3 s (16 k-points) to 7 s (162 k-points) on 4 vCPUs (AMD EPYC), summing to 15 s.", "r²SCAN relaxation (8 atoms, 48 k-points, 7 steps): 8 s on 4 vCPUs (AMD EPYC).", "r²SCAN relaxation (8 atoms, 162 k-points, 2 steps): 11 s on 16 vCPUs (Intel Xeon).", "r²SCANh relaxation (8 atoms, 16 k-points, 5 steps): 41 s on 16 vCPUs (Intel Xeon).", "r²SCAN single point with band energies, 2 runs (8 atoms, 48 k-points): 9 s (bands at 78 k-points) and 15 s (bands at 24 k-points) on 4 vCPUs.", "r²SCANh single point with band energies (8 atoms, 3×3×3 k-mesh, bands at 2 k-points): 31 s on 16 vCPUs (Intel Xeon).", "Together these used 25 vCPU-minutes."]}}